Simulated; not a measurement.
{"series": "A free film of polar orthorhombic (Pca2₁) HfO2 with (111) faces, 5 layers of cations thick, bare", "what_changes": "the strain", "about": "These values are gathered from the members' own records, and the series may have further members that aren't given here. A pair of members is compared in the methods that have both. The methods disagree on it if two put it in opposite orders, each by more than any stated margin, and it's otherwise too close to tell if one is within that margin. Signs are counted likewise. A percentage is null where the mean size is within the margin. Agreement between methods doesn't show that they're right.", "quantities": [{"quantity": "the film's energy over the compound's usual crystal, in meV per cation", "methods_and_checks": ["Single points, in VASP unless another code is named, on r²SCAN+rVV10 structures that the learned potential PET-MAD searched, at 0 K with static nuclei. One-shot HSE06 is HSE06's energy and levels on r²SCAN+rVV10's orbitals, without self-consistency. r²SCAN+rVV10's bare surface energies, as means over Wulff shapes, against 17 measured on oxides, nearly all by calorimetry on powders: 28% off on average (our mark is 25%), and 7 are too large in size; the changes between them are 79% off (mark 50%), and 37 of 49 go the right way. This missed our marks. The measurements disagree too: monoclinic ZrO2 has 3.45 J/m² by its heat of solution (Radha et al., 2009), and 1.93 by that of adsorbing water (Drazin and Castro, 2015). r²SCAN+rVV10's shifts of the outer atoms, against 18 from diffraction on TiO2, Al2O3, MgO and ZnO: 64% off on average (our mark is 40%), and 12 are too large in size; 16 of 18 have the right sign. This missed our marks. A search with twice the effort, from another seed, found a lower form, by over 0.02 J/m², in 0 of 40 bare films that keep their phase. The largest gain was 0.00 J/m², or 0% of their mean surface energy. The records give the forms so found, but a film with no such start may have missed as much."], "members": [{"member": "at -3% biaxial strain", "note": "It has left its phase, as it was cut, and its middle fits the tetragonal (P4₂/nmc) crystal.", "r²SCAN+rVV10": 518.5, "r²SCAN": 479.9, "PBEsol": 441.2, "LDA": 462.7, "one-shot HSE06": 452.5}, {"member": "at -1.5% biaxial strain", "note": "Its faces have over 11 μC/cm² of uncancelled charge.", "r²SCAN+rVV10": 530.4, "r²SCAN": 479.6, "PBEsol": 451.2, "LDA": 491.7, "one-shot HSE06": 446.4}, {"member": "at its crystal's own lattice", "note": "Its faces have over 11 μC/cm² of uncancelled charge.", "r²SCAN+rVV10": 539.1, "r²SCAN": 482.7, "PBEsol": 458.7, "LDA": 516.4, "one-shot HSE06": 452.2}, {"member": "at +1.5% biaxial strain", "note": "Its faces have over 11 μC/cm² of uncancelled charge.", "r²SCAN+rVV10": 580.3, "r²SCAN": 518.2, "PBEsol": 496.3, "LDA": 571.0, "one-shot HSE06": 490.7}, {"member": "at +3% biaxial strain", "note": "Its faces have over 11 μC/cm² of uncancelled charge.", "r²SCAN+rVV10": 643.1, "r²SCAN": 577.4, "PBEsol": 552.5, "LDA": 633.9, "one-shot HSE06": 549.6}, {"member": "with its lattice free", "note": "Its faces have over 11 μC/cm² of uncancelled charge.", "r²SCAN+rVV10": 529.0, "r²SCAN": 476.8, "PBEsol": 449.7, "LDA": 494.8, "one-shot HSE06": 444.3}], "agreement": {"margin": 3.0, "all methods": {"on_each_member's_sign": {"agree": 6, "disagree": 0}, "on_each_pair's_order": {"agree": 11, "disagree": 2, "too_close_to_tell": 2}}, "r²SCAN against r²SCAN+rVV10": {"on_each_member's_sign": {"agree": 6, "disagree": 0}, "on_each_pair's_order": {"agree": 11, "disagree": 1, "too_close_to_tell": 3}, "mean_difference": -54.3, "mean_absolute_difference_as_percent_of_the_mean_size": 9.8, "mean_absolute_difference_in_changes_between_members_as_percent_of_their_mean_size": 22.1}, "PBEsol against r²SCAN+rVV10": {"on_each_member's_sign": {"agree": 6, "disagree": 0}, "on_each_pair's_order": {"agree": 14, "disagree": 0, "too_close_to_tell": 1}, "mean_difference": -81.8, "mean_absolute_difference_as_percent_of_the_mean_size": 14.7, "mean_absolute_difference_in_changes_between_members_as_percent_of_their_mean_size": 10.4}, "LDA against r²SCAN+rVV10": {"on_each_member's_sign": {"agree": 6, "disagree": 0}, "on_each_pair's_order": {"agree": 14, "disagree": 0, "too_close_to_tell": 1}, "mean_difference": -28.3, "mean_absolute_difference_as_percent_of_the_mean_size": 5.1, "mean_absolute_difference_in_changes_between_members_as_percent_of_their_mean_size": 42.3}, "one-shot HSE06 against r²SCAN+rVV10": {"on_each_member's_sign": {"agree": 6, "disagree": 0}, "on_each_pair's_order": {"agree": 11, "disagree": 2, "too_close_to_tell": 2}, "mean_difference": -84.1, "mean_absolute_difference_as_percent_of_the_mean_size": 15.1, "mean_absolute_difference_in_changes_between_members_as_percent_of_their_mean_size": 19.9}}}, {"quantity": "the film's gap, in eV", "methods_and_checks": ["Single points, in VASP unless another code is named, on r²SCAN+rVV10 structures that the learned potential PET-MAD searched, at 0 K with static nuclei. One-shot HSE06 is HSE06's energy and levels on r²SCAN+rVV10's orbitals, without self-consistency. The crystals' ionisation energies in HSE06, one-shot or self-consistent, against 9 from photoemission on oxides and GaN: 7% off on average (our mark is 10%), and 3 are too large in size; the changes between them are 71% off (mark 50%), and 24 of 27 go the right way. This missed our marks. A search with twice the effort, from another seed, found a lower form, by over 0.02 J/m², in 0 of 40 bare films that keep their phase. The largest gain was 0.00 J/m², or 0% of their mean surface energy. The records give the forms so found, but a film with no such start may have missed as much. One-shot gaps are wider than self-consistent ones by 10% in TiO2, 32% in CeO2, and within 5% of them in our other compounds that had both."], "members": [{"member": "at -3% biaxial strain", "note": "It has left its phase, as it was cut, and its middle fits the tetragonal (P4₂/nmc) crystal.", "r²SCAN+rVV10": 4.85, "one-shot HSE06": 6.06}, {"member": "at -1.5% biaxial strain", "note": "Its faces have over 11 μC/cm² of uncancelled charge.", "r²SCAN+rVV10": 2.84, "one-shot HSE06": 4.02}, {"member": "at its crystal's own lattice", "note": "Its faces have over 11 μC/cm² of uncancelled charge.", "r²SCAN+rVV10": 2.82, "one-shot HSE06": 3.99}, {"member": "at +1.5% biaxial strain", "note": "Its faces have over 11 μC/cm² of uncancelled charge.", "r²SCAN+rVV10": 2.95, "one-shot HSE06": 4.13}, {"member": "at +3% biaxial strain", "note": "Its faces have over 11 μC/cm² of uncancelled charge.", "r²SCAN+rVV10": 3.69, "one-shot HSE06": 4.89}, {"member": "with its lattice free", "note": "Its faces have over 11 μC/cm² of uncancelled charge.", "r²SCAN+rVV10": 2.85, "one-shot HSE06": 4.01}], "agreement": {"margin": 0.05, "one-shot HSE06 against r²SCAN+rVV10": {"on_each_member's_sign": {"agree": 6, "disagree": 0}, "on_each_pair's_order": {"agree": 12, "disagree": 0, "too_close_to_tell": 3}, "mean_difference": 1.18, "mean_absolute_difference_as_percent_of_the_mean_size": 35.5, "mean_absolute_difference_in_changes_between_members_as_percent_of_their_mean_size": 2.7}}}, {"quantity": "the vacuum's level beside the polarisation's negative face, over that beside its positive one, in eV", "methods_and_checks": ["Single points, in VASP unless another code is named, on r²SCAN+rVV10 structures that the learned potential PET-MAD searched, at 0 K with static nuclei. One-shot HSE06 is HSE06's energy and levels on r²SCAN+rVV10's orbitals, without self-consistency. It hasn't been checked against measurements. A search with twice the effort, from another seed, found a lower form, by over 0.02 J/m², in 0 of 40 bare films that keep their phase. The largest gain was 0.00 J/m², or 0% of their mean surface energy. The records give the forms so found, but a film with no such start may have missed as much."], "members": [{"member": "at -3% biaxial strain", "note": "It has left its phase, as it was cut, and its middle fits the tetragonal (P4₂/nmc) crystal.", "r²SCAN+rVV10": 0.0, "r²SCAN": 0.0, "PBEsol": 0.0, "LDA": 0.0}, {"member": "at -1.5% biaxial strain", "note": "Its faces have over 11 μC/cm² of uncancelled charge.", "r²SCAN+rVV10": 2.45, "r²SCAN": 2.46, "PBEsol": 2.22, "LDA": 2.22}, {"member": "at its crystal's own lattice", "note": "Its faces have over 11 μC/cm² of uncancelled charge.", "r²SCAN+rVV10": 2.23, "r²SCAN": 2.24, "PBEsol": 2.02, "LDA": 2.02}, {"member": "at +1.5% biaxial strain", "note": "Its faces have over 11 μC/cm² of uncancelled charge.", "r²SCAN+rVV10": 1.82, "r²SCAN": 1.82, "PBEsol": 1.65, "LDA": 1.64}, {"member": "at +3% biaxial strain", "note": "Its faces have over 11 μC/cm² of uncancelled charge.", "r²SCAN+rVV10": 0.81, "r²SCAN": 0.81, "PBEsol": 0.73, "LDA": 0.73}, {"member": "with its lattice free", "note": "Its faces have over 11 μC/cm² of uncancelled charge.", "r²SCAN+rVV10": 2.4, "r²SCAN": 2.4, "PBEsol": 2.18, "LDA": 2.17}], "agreement": {"margin": 0.05, "all methods": {"on_each_member's_sign": {"agree": 5, "disagree": 0, "too_close_to_tell": 1}, "on_each_pair's_order": {"agree": 14, "disagree": 0, "too_close_to_tell": 1}}, "r²SCAN against r²SCAN+rVV10": {"on_each_member's_sign": {"agree": 5, "disagree": 0, "too_close_to_tell": 1}, "on_each_pair's_order": {"agree": 14, "disagree": 0, "too_close_to_tell": 1}, "mean_difference": 0.00333, "mean_absolute_difference_as_percent_of_the_mean_size": 0.2, "mean_absolute_difference_in_changes_between_members_as_percent_of_their_mean_size": 0.5}, "PBEsol against r²SCAN+rVV10": {"on_each_member's_sign": {"agree": 5, "disagree": 0, "too_close_to_tell": 1}, "on_each_pair's_order": {"agree": 14, "disagree": 0, "too_close_to_tell": 1}, "mean_difference": -0.152, "mean_absolute_difference_as_percent_of_the_mean_size": 9.4, "mean_absolute_difference_in_changes_between_members_as_percent_of_their_mean_size": 9.2}, "LDA against r²SCAN+rVV10": {"on_each_member's_sign": {"agree": 5, "disagree": 0, "too_close_to_tell": 1}, "on_each_pair's_order": {"agree": 14, "disagree": 0, "too_close_to_tell": 1}, "mean_difference": -0.155, "mean_absolute_difference_as_percent_of_the_mean_size": 9.6, "mean_absolute_difference_in_changes_between_members_as_percent_of_their_mean_size": 9.4}}}, {"quantity": "the polar shift in the film's middle, as a percentage of the crystal's", "methods_and_checks": ["Single points, in VASP unless another code is named, on r²SCAN+rVV10 structures that the learned potential PET-MAD searched, at 0 K with static nuclei. One-shot HSE06 is HSE06's energy and levels on r²SCAN+rVV10's orbitals, without self-consistency. It hasn't been checked against measurements. A search with twice the effort, from another seed, found a lower form, by over 0.02 J/m², in 0 of 40 bare films that keep their phase. The largest gain was 0.00 J/m², or 0% of their mean surface energy. The records give the forms so found, but a film with no such start may have missed as much."], "members": [{"member": "at -3% biaxial strain", "note": "It has left its phase, as it was cut, and its middle fits the tetragonal (P4₂/nmc) crystal."}, {"member": "at -1.5% biaxial strain", "note": "Its faces have over 11 μC/cm² of uncancelled charge.", "r²SCAN+rVV10": 72.0}, {"member": "at its crystal's own lattice", "note": "Its faces have over 11 μC/cm² of uncancelled charge.", "r²SCAN+rVV10": 75.0}, {"member": "at +1.5% biaxial strain", "note": "Its faces have over 11 μC/cm² of uncancelled charge.", "r²SCAN+rVV10": 76.0}, {"member": "at +3% biaxial strain", "note": "Its faces have over 11 μC/cm² of uncancelled charge.", "r²SCAN+rVV10": 67.0}, {"member": "with its lattice free", "note": "Its faces have over 11 μC/cm² of uncancelled charge.", "r²SCAN+rVV10": 76.0}]}]}